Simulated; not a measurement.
{"formula": "Na6Sn2S7", "space_group": "C2/c", "property": "Mössbauer parameters", "of": {"nucleus": "119Sn"}, "method": {"name": "r²SCAN", "program": "dft", "known_error": "In our tests its isomer shifts missed 27 measured ones by 0.12 mm/s on average, and its splittings were typically a quarter off, and too large for tin(II)."}, "notes": ["The parameters are for atoms at rest. Velocities are for the γ ray of 23.87 keV. The splitting has the sign of eQVzz, for the excited level's tabulated quadrupole moment Q of −132 mb (Stone, IAEA, INDC(NDS)-0833, 2021).", "The isomer shift is against CaSnO₃ or SnO₂, from the density at the nucleus by a straight line that is fitted to the measured shifts of 27 sites. How well it ranks similar crystals hasn't been tested.", "Spin–orbit coupling is left out, which can move the gradients at and beside Sn. In our tests it moved some heavy elements' by next to nothing, and Bi's in Bi₂Se₃ by over half.", "The remaining notes are on the crystal's structure and ground state.", "The gap in r²SCAN is typically 20 to 30% too narrow, by our tests."], "values": {"sites": {"Sn": {"isomer_shift_mm_per_s": 1.26, "quadrupole_splitting_mm_per_s": -0.78, "Vzz_1e21_V_per_m2": 9.28, "asymmetry": 0.25, "Vzz_axis": "at 78° to its shortest bond (to S)"}}}, "structure": {"cell": {"a": 9.38, "b": 10.741, "c": 15.234, "beta": 105.42}, "sites": [["Na", "4a", 0, 0, 0], ["Na", "4e", 0, 0.0689, 0.25], ["Na", "8f", 0.1004, 0.3565, 0.5742], ["Na", "8f", 0.2237, 0.2287, 0.8631], ["Sn", "8f", 0.159, 0.4118, 0.3644], ["S", "4e", 0, 0.5466, 0.25], ["S", "8f", 0.0408, 0.2294, 0.3966], ["S", "8f", 0.1216, 0.1341, 0.679], ["S", "8f", 0.2029, 0.4376, 0.9845]], "relaxed_in": "r²SCAN", "starting_structure": "a measured one from the Crystallography Open Database"}, "ground_state": {"method": "r²SCAN", "program": "dft", "energy_above_hull_meV_per_atom": 17, "magnetic_order": "none"}, "notes_on_the_results": {"notes": ["By Löwdin's projections, Sn's valence shell holds 1.14 s and 2.04 p electrons, of which the p orbital along the axis of Vzz holds 0.66 electrons, and the two across it 0.69 each on average. These counts move charge from anions to cations, so they compare only between sites with like neighbours, and to about 0.03 electron. In our tests an imbalance of under 0.2 electron followed the gradient poorly. In a few test crystals an s electron was worth about +3.6 mm/s of shift, and a p electron −0.4."]}, "run_times": {"this_property": ["r²SCAN single point with electric field gradients (30 atoms, 60 k-points): 11 s on 16 vCPUs (AMD EPYC).", "r²SCAN single point (30 atoms, 60 k-points): 31 s on 16 vCPUs (AMD EPYC).", "Together these used 11 vCPU-minutes."]}}